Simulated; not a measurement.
{"formula": "Ca2MnNi3Ge4", "space_group": "P-4m2", "property": "Bader charges", "method": {"name": "r²SCAN, with Bader's analysis of the density", "program": "our DFT code", "known_error": "In our tests on over 100 crystals, our DFT code's and VASP's mean charges of an element differed by 0.01 e in the median, and by about 0.3 e at most, in perchlorates, where our DFT code's match a calculation with all the electrons."}, "notes": ["Sites are numbered by element in the order of the structure's list, and are given only where an element's atoms differ by 0.05 e or more.", "A Bader charge is not an oxidation state: in a salt it's usually smaller, and in an alloy it also counts how the atoms share the space.", "Our own script averages the atoms' charges, and gives any maximum of the density on a bond between two like atoms of a non-metal or metalloid to those atoms.", "Electrons between the atoms, as in an electride, count as an atom's unless the density has a maximum there.", "The remaining notes are on the crystal's structure and ground state.", "A non-collinear magnetic order, of which none was calculated, may be lower.", "r²SCAN can give a metal moments that are too large, or that the real one lacks, and can choose the wrong order."], "structure": {"cell": {"a": 4.062, "c": 10.094}, "sites": [["Ca", "2g", 0, 0.5, 0.2562], ["Mn", "1a", 0, 0, 0], ["Ni", "1b", 0.5, 0.5, 0], ["Ni", "2g", 0, 0.5, 0.6222], ["Ge", "1c", 0.5, 0.5, 0.5], ["Ge", "1d", 0, 0, 0.5], ["Ge", "2g", 0, 0.5, 0.8585]], "relaxed_in": "r²SCAN", "starting_structure": "a calculated one from the Alexandria database"}, "values": {"mean_charges_e": {"Ca": 1.39, "Mn": 0.51, "Ni": -0.46, "Ge": -0.48}, "charges_of_unlike_sites_e": {"Ni1": -0.34, "Ni2": -0.52, "Ge1": -0.16, "Ge2": -0.15, "Ge3": -0.8}, "mean_basin_volumes_Å3": {"Ca": 13.1, "Mn": 14.0, "Ni": 15.7, "Ge": 19.9}}, "ground_state": {"method": "r²SCAN", "program": "our DFT code", "energy_above_hull_meV_per_atom": 42, "magnetic_order": "antiferromagnetic"}, "run_times": {"this_property": ["Our DFT code, r²SCAN single point with Bader charges (20 atoms, 288 k-points, spin-polarised): 69 s on 16 vCPUs (AMD EPYC)."]}}